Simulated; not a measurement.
{"formula": "CuBeGaSe3", "space_group": "Cm", "property": "large polarons", "method": {"name": "r²SCAN, by Fröhlich's model and Feynman's solution of it, from the band masses, the Born charges and the vibrations at Γ", "program": "dft", "known_error": "In our tests on six simple semiconductors and halides, the electrons' coupling lay within 20% of the value that follows from measurements in five (listed by Devreese, arXiv:cond-mat/0004497) and was half of it in CuCl (whose measured phonon we took from memory), and holes, edges of d or f bands and compounds of Pb, Bi or Po weren't tested."}, "notes": ["Spin–orbit coupling is left out. Where an edge is made of the levels of Se, other than s levels, it can change that carrier's mass severalfold, and the other values change with the mass.", "Masses are in electron masses, at the polar phonons' energy from each band edge, and α is the Fröhlich coupling. The model leaves out short-range forces, which can trap a carrier whatever its α.", "Here k is in the reciprocal vectors of the cell that is given.", "The remaining notes are on the crystal's structure and ground state.", "r²SCAN puts Cu's and Ag's filled d levels too high, so such a compound's gap is typically 0.6 to 1.1 eV too narrow, and can close."], "caution": "Some of these results are doubtful; see the notes after them.", "structure": {"cell": {"a": 12.736, "b": 3.841, "c": 5.482, "beta": 115.42}, "sites": [["Cu", "2a", 0, 0, 0], ["Be", "2a", 0.3395, 0, 0.3417], ["Ga", "2a", 0.6694, 0, 0.6829], ["Se", "2a", 0.1771, 0, 0.4139], ["Se", "2a", 0.4933, 0, 0.7338], ["Se", "2a", 0.8373, 0, 0.1153]], "relaxed_in": "r²SCAN", "starting_structure": "a calculated one, made by putting other elements into a structure from the Materials Project or the Crystallography Open Database and relaxing it with the learned potential PET-OMat"}, "values": {"electron_frohlich_coupling": 0.235, "electron_polaron_binding_meV": 9.0, "electron_polaron_mass_m_e": 0.17, "hole_frohlich_coupling": 0.677, "hole_polaron_binding_meV": 27, "hole_polaron_mass_m_e": 0.95, "mean_longitudinal_polar_phonon_meV": 38}, "ground_state": {"method": "r²SCAN", "program": "dft", "energy_above_hull_meV_per_atom": 27, "magnetic_order": "none"}, "notes_on_the_results": {"notes": ["ε∞ is 7.68 and ε₀ is 9.99, and 1/ε∞ − 1/ε₀, as a mean over directions, is 0.0301. The longitudinal polar modes that screen most lie between 23 and 65 meV.", "Electrons, at Γ: the conductivity mass is 0.17, and α uses ⟨√m⟩² = 0.16. Summed over the polar modes, α is 0.23, and with a mean phonon of 38 meV the length √(ħ/2mω) is 24.7 Å. The polaron is bound by 9.0 meV, and its mass is 0.17. Another valley at a point near k = (1.3, 0, −0.34), 0.13 eV further from the gap, is left out.", "Holes, at the zone-boundary point k = (1, 0, 0): the conductivity mass is 0.78, and α uses ⟨√m⟩² = 1.5. Summed over the polar modes, α is 0.68, and with a mean phonon of 39 meV the length √(ħ/2mω) is 8.1 Å. The polaron is bound by 26.6 meV, and its mass is 0.95. With the band's anisotropy, the coupling adds to the polaron's mass, to first order, as α = 1.13 would in a round band. By direction and band, the masses run from about 0.34 to 54 or more, so one mass stands for them only roughly. The band is no ellipsoid, and by a rough estimate its warping could change the polaron's mass by a tenth to a fifth. At Γ the valence bands are within 0.03 eV of this edge, which a parabola with that conductivity mass wouldn't be, so the holes' values are rough.", "Each band within 0.12 eV of an edge is calculated out to 0.4 Å⁻¹ from it, and interpolated smoothly between the calculated directions. The conductivity mass is from the carriers' mean squared speed in those bands, by Boltzmann's weights. Their kT is set to two fifths of the phonons' energy, so that a parabolic band's current would be carried at that energy.", "For the coupling and the range of masses, a band is taken as a parabola in each direction, which understates α and the polaron's mass where it flattens further out. Where it doesn't reach the phonons' energy, the parabola is fitted where it comes nearest to that, and is rough. In the coupling, a split-off band counts by its Boltzmann factor at 300 K, or is left out if it's over 0.04 eV away and flat in some direction. A polaron's mass is the conductivity mass times the factor that Feynman's whole solution gives for the ellipsoid that best fits its band.", "With so narrow a calculated gap, ε∞ and a light band's mass can be far off, and the polarons' values with them."]}, "run_times": {"this_property": ["r²SCAN DFPT Γ-point phonons, permittivity and Born charges with their ground state (6 atoms, 192 k-points, 1,296-point k-mesh for the density and further k-points of its own for the field's response): 2.0 min on 16 vCPUs (AMD EPYC).", "r²SCAN single point with band energies, 6 runs (6 atoms, 72 k-points): from 5 s (bands at 11 k-points) to 23 s (bands at 169 k-points) on 4 vCPUs, summing to 62 s.", "Together these used 36 vCPU-minutes."]}}